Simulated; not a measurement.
{"formula": "Gd3WO6(BO3)", "space_group": "P6_3", "property": "infrared spectrum", "method": {"name": "r²SCAN, from the harmonic vibrations at Γ and the Born charges, with those charges from Berry phases, and with the electronic permittivity in HSE06", "program": "dft", "known_error": "In our tests of r²SCAN on 200 measured infrared and Raman lines of 41 crystals, half of the frequencies were within 1.6% and nine in ten within 7%, soft ones worst, but no intensity was compared with a measurement; none of those tests was on a magnet."}, "notes": ["In our tests HSE06's electronic permittivity was 5% below the measured one in MnO, and 7 to 25% below PBEsol+U's in four oxides.", "By symmetry, the optical modes are 14E2, seen in Raman spectra alone; 13A + 13E1, seen in both Raman and infrared spectra; and 14B, seen in neither.", "Only a few kinds of bond are examined in naming a mode's motion, so it may also stretch others.", "The magnetic order has less symmetry than the atoms, and the modes are averaged over its domains, so any splitting that it causes is left out.", "The lines are at their harmonic, transverse frequencies. Stability away from Γ wasn't calculated. Intensities are areas, averaged over directions and for a mole of the formula as it's written. A relative one has the largest as 100, and is null where symmetry forbids the line. Brackets give the direction of the field that is absorbed. Only the main shares of the kinetic energy are given.", "The values leave out spin–orbit coupling.", "The remaining notes are on the crystal's structure and ground state.", "In a wide-gap oxide of Ti, V, Nb, Ta, Mo or W, the gap in r²SCAN is typically 0 to 15% below the measured edge of absorption, by our tests.", "r²SCAN can choose the wrong magnetic order, or give one to a crystal that really has none."], "caution": "The crystal's structure or ground state is in some doubt; see the notes after the results.", "structure": {"cell": {"a": 8.555, "c": 5.414}, "sites": [["Gd", "6c", 0.083, 0.3583, 0], ["W", "2b", "1/3", "2/3", 0.4585], ["B", "2a", 0, 0, 0.3376], ["O", "6c", 0.0507, 0.1793, 0.3465], ["O", "6c", 0.1353, 0.619, 0.2282], ["O", "6c", 0.1988, 0.7312, 0.6648]], "relaxed_in": "r²SCAN", "starting_structure": "a calculated one from the Materials Project"}, "values": {"infrared_active_lines": 26, "strongest_line_cm-1": 1328, "its_intensity_km_per_mol": 2435, "total_intensity_km_per_mol": 13358, "highest_polar_longitudinal_frequency_cm-1": 1367, "lines": [{"frequency_cm-1": 89, "symmetry": "A (∥ c)", "relative_intensity": 0, "raman_active": true, "kinetic_energy": "Gd 78%, O 21%"}, {"frequency_cm-1": 94, "symmetry": "B", "relative_intensity": null, "raman_active": false, "kinetic_energy": "Gd 50%, W 41%"}, {"frequency_cm-1": 95, "symmetry": "E2", "relative_intensity": null, "raman_active": true, "kinetic_energy": "Gd 72%, W 24%"}, {"frequency_cm-1": 97, "symmetry": "E1 (⊥ c)", "relative_intensity": 0, "raman_active": true, "kinetic_energy": "Gd 79%, O 17%"}, {"frequency_cm-1": 102, "symmetry": "B", "relative_intensity": null, "raman_active": false, "kinetic_energy": "Gd 66%, W 18%, O 16%"}, {"frequency_cm-1": 109, "symmetry": "E2", "relative_intensity": null, "raman_active": true, "kinetic_energy": "Gd 81%"}, {"frequency_cm-1": 120, "symmetry": "B", "relative_intensity": null, "raman_active": false, "kinetic_energy": "Gd 50%, O 49%"}, {"frequency_cm-1": 120, "symmetry": "E1 (⊥ c)", "relative_intensity": 3, "raman_active": true, "kinetic_energy": "Gd 95%"}, {"frequency_cm-1": 128, "symmetry": "A (∥ c)", "relative_intensity": 2, "raman_active": true, "kinetic_energy": "Gd 52%, O 33%"}, {"frequency_cm-1": 134, "symmetry": "E2", "relative_intensity": null, "raman_active": true, "kinetic_energy": "Gd 82%"}, {"frequency_cm-1": 150, "symmetry": "A (∥ c)", "relative_intensity": 13, "raman_active": true, "kinetic_energy": "O 71%, Gd 22%"}, {"frequency_cm-1": 155, "symmetry": "E1 (⊥ c)", "relative_intensity": 17, "raman_active": true, "kinetic_energy": "Gd 37%, W 34%, O 29%"}, {"frequency_cm-1": 173, "symmetry": "E2", "relative_intensity": null, "raman_active": true, "kinetic_energy": "Gd 46%, O 27%, W 26%"}, {"frequency_cm-1": 183, "symmetry": "B", "relative_intensity": null, "raman_active": false, "kinetic_energy": "Gd 91%"}, {"frequency_cm-1": 183, "symmetry": "A (∥ c)", "relative_intensity": 3, "raman_active": true, "kinetic_energy": "Gd 50%, O 29%, W 20%"}, {"frequency_cm-1": 207, "symmetry": "E1 (⊥ c)", "relative_intensity": 28, "raman_active": true, "kinetic_energy": "O 73%"}, {"frequency_cm-1": 208, "symmetry": "E2", "relative_intensity": null, "raman_active": true, "kinetic_energy": "O 76%"}, {"frequency_cm-1": 224, "symmetry": "A (∥ c)", "relative_intensity": 3, "raman_active": true, "kinetic_energy": "O 55%, Gd 28%, W 16%"}, {"frequency_cm-1": 246, "symmetry": "E2", "relative_intensity": null, "raman_active": true, "kinetic_energy": "O 84%", "motion": "shifts BO₃ groups"}, {"frequency_cm-1": 247, "symmetry": "B", "relative_intensity": null, "raman_active": false, "kinetic_energy": "O 68%, Gd 23%"}, {"frequency_cm-1": 253, "symmetry": "E1 (⊥ c)", "relative_intensity": 8, "raman_active": true, "kinetic_energy": "O 79%"}, {"frequency_cm-1": 254, "symmetry": "A (∥ c)", "relative_intensity": 17, "raman_active": true, "kinetic_energy": "O 79%"}, {"frequency_cm-1": 256, "symmetry": "B", "relative_intensity": null, "raman_active": false, "kinetic_energy": "O 74%"}, {"frequency_cm-1": 289, "symmetry": "E1 (⊥ c)", "relative_intensity": 32, "raman_active": true, "kinetic_energy": "O 90%"}, {"frequency_cm-1": 292, "symmetry": "B", "relative_intensity": null, "raman_active": false, "kinetic_energy": "O 93%"}, {"frequency_cm-1": 293, "symmetry": "E2", "relative_intensity": null, "raman_active": true, "kinetic_energy": "O 93%"}, {"frequency_cm-1": 298, "symmetry": "A (∥ c)", "relative_intensity": 1, "raman_active": true, "kinetic_energy": "O 90%"}, {"frequency_cm-1": 308, "symmetry": "E1 (⊥ c)", "relative_intensity": 17, "raman_active": true, "kinetic_energy": "O 93%"}, {"frequency_cm-1": 361, "symmetry": "E2", "relative_intensity": null, "raman_active": true, "kinetic_energy": "O 98%", "motion": "turns BO₃ groups"}, {"frequency_cm-1": 362, "symmetry": "B", "relative_intensity": null, "raman_active": false, "kinetic_energy": "O 80%, B 18%", "motion": "shifts BO₃ groups"}, {"frequency_cm-1": 379, "symmetry": "A (∥ c)", "relative_intensity": 75, "raman_active": true, "kinetic_energy": "O 86%"}, {"frequency_cm-1": 386, "symmetry": "B", "relative_intensity": null, "raman_active": false, "kinetic_energy": "O 86%"}, {"frequency_cm-1": 393, "symmetry": "E1 (⊥ c)", "relative_intensity": 76, "raman_active": true, "kinetic_energy": "O 90%"}, {"frequency_cm-1": 431, "symmetry": "E2", "relative_intensity": null, "raman_active": true, "kinetic_energy": "O 94%"}, {"frequency_cm-1": 491, "symmetry": "E1 (⊥ c)", "relative_intensity": 21, "raman_active": true, "kinetic_energy": "O 97%"}, {"frequency_cm-1": 493, "symmetry": "E2", "relative_intensity": null, "raman_active": true, "kinetic_energy": "O 95%"}, {"frequency_cm-1": 538, "symmetry": "A (∥ c)", "relative_intensity": 6, "raman_active": true, "kinetic_energy": "O 99%"}, {"frequency_cm-1": 551, "symmetry": "E2", "relative_intensity": null, "raman_active": true, "kinetic_energy": "O 99%"}, {"frequency_cm-1": 558, "symmetry": "E1 (⊥ c)", "relative_intensity": 0, "raman_active": true, "kinetic_energy": "O 99%"}, {"frequency_cm-1": 565, "symmetry": "A (∥ c)", "relative_intensity": 25, "raman_active": true, "kinetic_energy": "O 98%", "motion": "stretches W–O"}, {"frequency_cm-1": 572, "symmetry": "B", "relative_intensity": null, "raman_active": false, "kinetic_energy": "O 97%", "motion": "stretches W–O"}, {"frequency_cm-1": 594, "symmetry": "B", "relative_intensity": null, "raman_active": false, "kinetic_energy": "O 98%"}, {"frequency_cm-1": 594, "symmetry": "E2", "relative_intensity": null, "raman_active": true, "kinetic_energy": "O 92%", "motion": "bends BO₃ groups"}, {"frequency_cm-1": 610, "symmetry": "E1 (⊥ c)", "relative_intensity": 13, "raman_active": true, "kinetic_energy": "O 91%", "motion": "bends BO₃ groups"}, {"frequency_cm-1": 676, "symmetry": "A (∥ c)", "relative_intensity": 13, "raman_active": true, "kinetic_energy": "B 79%, O 21%", "motion": "bends BO₃ groups"}, {"frequency_cm-1": 680, "symmetry": "E2", "relative_intensity": null, "raman_active": true, "kinetic_energy": "O 93%", "motion": "stretches W–O"}, {"frequency_cm-1": 690, "symmetry": "E1 (⊥ c)", "relative_intensity": 66, "raman_active": true, "kinetic_energy": "O 95%", "motion": "stretches W–O"}, {"frequency_cm-1": 785, "symmetry": "B", "relative_intensity": null, "raman_active": false, "kinetic_energy": "B 79%, O 21%", "motion": "bends BO₃ groups"}, {"frequency_cm-1": 824, "symmetry": "B", "relative_intensity": null, "raman_active": false, "kinetic_energy": "O 99%", "motion": "stretches W–O"}, {"frequency_cm-1": 829, "symmetry": "A (∥ c)", "relative_intensity": 10, "raman_active": true, "kinetic_energy": "O 99%", "motion": "stretches W–O"}, {"frequency_cm-1": 942, "symmetry": "B", "relative_intensity": null, "raman_active": false, "kinetic_energy": "O 100%", "motion": "stretches B–O symmetrically"}, {"frequency_cm-1": 952, "symmetry": "A (∥ c)", "relative_intensity": 0, "raman_active": true, "kinetic_energy": "O 100%", "motion": "stretches B–O symmetrically"}, {"frequency_cm-1": 1275, "symmetry": "E2", "relative_intensity": null, "raman_active": true, "kinetic_energy": "B 72%, O 27%", "motion": "stretches B–O antisymmetrically"}, {"frequency_cm-1": 1328, "symmetry": "E1 (⊥ c)", "relative_intensity": 100, "raman_active": true, "kinetic_energy": "B 74%, O 26%", "motion": "stretches B–O antisymmetrically"}]}, "ground_state": {"method": "r²SCAN", "program": "dft", "energy_above_hull_meV_per_atom": 0, "magnetic_order": "ferrimagnetic", "kind_of_order_is_decided_in_this_method": false}, "notes_on_the_results": {"notes": ["The Born charges, as means over directions and each element's atoms, are 4.09 for Gd, 6.40 for W, 2.23 for B and −2.32 for O. A line's dipole needn't follow from the mean Born charges, since their principal values run from 0.92 to 2.89 for B and from −4.09 to −1.06 for O.", "The remaining notes are on the crystal's structure and ground state.", "The magnetic order is undecided, since the lowest states are too close to rank with confidence.", "The gap depends on the order: in r²SCAN and on the same k-points, another state, with opposed spins and no net moment, has a gap that is 0.07 eV wider."]}, "run_times": {"this_property": ["r²SCAN finite-difference Γ-point phonons with their ground state (28 atoms, 45 k-points, spin-polarised): 34 min on 16 vCPUs (AMD EPYC).", "r²SCAN single point with Berry-phase polarisation, 85 runs (28 atoms, 45 k-points, spin-polarised): 24 to 56 s each on 16 vCPUs, summing to 49 min.", "HSE06 single point (28 atoms, 12 k-points, spin-polarised): 78 s on 16 vCPUs (AMD EPYC).", "HSE06 DFPT permittivity and Born charges with their ground state (28 atoms, 12 k-points, further k-points of its own for the field's response, spin-polarised): 8.0 min on 32 vCPUs (AMD EPYC).", "Together these used 27 vCPU-hours."]}}